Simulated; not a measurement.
{"formula": "Bi2Te3", "space_group": "R-3m", "property": "a dopant's or impurity's charge states, levels and formation energy", "of": {"defect": "Ca on Bi's site"}, "series": ["Guests on Bi's site in Bi2Te3 (R-3m)", "Ca on Bi's site in different crystals"], "results": {"r²SCAN+rVV10": {"method": {"name": "r²SCAN+rVV10 supercell at one k-point, searched from several starting structures in PBEsol, corrected for its size, and set against HSE06's band edges, with the energies of the states that are stable or nearly so from a larger supercell of 95 atoms at four k-points", "program": "VASP 6.6.1 for the supercells and the alignment of the band edges, and our DFT code for the host's permittivities, gap in HSE06 and competing phases, with our own scripts for the search, the relaxations and the size correction", "known_error": "As it's run here, 23 levels of single acceptors were 0.20 eV from measured ones on average, or 48% of their mean depth, and mostly too deep. It gave no value for 1 more, which may be the harder ones. For impurities of all sorts it missed our pass mark in Ge, since it lacked over a fifth of the levels and it often mistook the change from one guest to another: 29 levels were 24% of the gap off on average, and mostly too high. The tests of the method as it's run here weren't blind: the calculation, and our rules for which values count, were refined after results on those cases had been seen, though nothing was fitted to them. With earlier builds and no larger supercell, a blind test missed our pass mark on 15 acceptors, whose depths were 0.20 eV from measured ones on average (75% of the mean depth), and mostly too large. Formation energies were checked only for 8 interstitial 3d metals in Si, and were 0.43 eV (16%) from measured ones on average, and mostly too low.", "formation_energies": "They are VASP's, all lowered by 0.02 eV, which is our DFT code's difference from it on single points at a charge of −1, each with its own elements. That is because VASP's PAW files here are lighter."}, "values": {"host_band_gap_in_HSE06_eV": 0.84, "stable_charges": [0, -1], "transition_levels": [{"charges": "0/-1", "rests_on": "a hydrogen-like model with r²SCAN's band mass", "above_valence_band_eV": 0.0, "below_conduction_band_eV": 0.84, "kind": "shallow acceptor"}], "formation_energy_with_fermi_level_at_valence_band_top_eV": {"0": 0.76, "-1": 0.76}, "formation_energy_with_fermi_level_in_mid_gap_eV": 0.34, "growth_for_these_energies": {"favours_the_defect": "most", "chemical_potentials_from_elements_at_0_K_eV": {"Ca": -3.83, "Bi": -0.67}, "in_equilibrium_with": ["elemental Te", "solid CaTe from the Materials Project"]}}, "bader_charges": {"method": "Bader's partition of r²SCAN+rVV10's density in our DFT code, on VASP's structures and spins, in units of e. They are usually much smaller than formal charges.", "by_the_cell's_charge": {"−1": {"guest": 1.45, "atom_that_it_replaces": 0.74, "nearest_neighbours": [{"element": "Te", "count": 6, "mean_charge": -0.71, "in_the_perfect_crystal": -0.54}]}}}, "second_code": {"method": "Our DFT code repeated the stable states in r²SCAN+rVV10 as single points on VASP's structures and spins, with its own PAW files and its own energies of the elements. It then searched each for a lower electronic state, with the spin free and the atoms held. The structures, the band edges, any change in a larger supercell and any hydrogen-like estimate are taken from the first calculation, so those aren't checked.", "formation_energy_from_the_elements_in_mid_gap": {"VASP_eV": -2.8, "dft_eV": -2.82, "difference_as_percent": -0.6}, "search_by_charge": {"−1": "It found no state more than 0.05 eV lower."}}}, "HSE06": {"method": {"name": "HSE06 supercell at one k-point, with the atoms relaxed from where r²SCAN+rVV10 left them after a search in PBEsol, and corrected for its size, with r²SCAN+rVV10's changes of energy in a larger supercell of 95 atoms at four k-points", "program": "Our DFT code, after the semilocal runs in VASP 6.6.1, with our own scripts for the search, the relaxations and the size correction", "known_error": "As it's run here, 22 levels of single acceptors were 0.12 eV from measured ones on average, or 29% of their mean depth. It gave no value for 2 more, which may be the harder ones. For impurities of all sorts it missed our pass mark in Ge, since it lacked over a fifth of the levels and it often mistook the change from one guest to another: 30 levels were 24% of the gap off on average, and mostly too high. The tests of the method as it's run here weren't blind: the calculation, and our rules for which values count, were refined after results on those cases had been seen, though nothing was fitted to them."}, "values": {"host_band_gap_eV": 0.86, "stable_charges": [0, -1], "transition_levels": [{"charges": "0/-1", "rests_on": "a hydrogen-like model with r²SCAN's band mass", "above_valence_band_eV": 0.0, "below_conduction_band_eV": 0.86, "kind": "shallow acceptor"}]}}, "DD-RSH-CAM": {"method": {"name": "DD-RSH-CAM supercell at one k-point, with the atoms relaxed from where r²SCAN+rVV10 left them after a search in PBEsol, and corrected for its size, with r²SCAN+rVV10's changes of energy in a larger supercell of 95 atoms at four k-points", "program": "Our DFT code, after the semilocal runs in VASP 6.6.1, with our own scripts for the search, the relaxations and the size correction", "known_error": "As it's run here, 20 levels of single acceptors were 0.53 eV from measured ones on average, or 122% of their mean depth, and mostly too deep. We count that as a miss. It gave no value for 4 more, which may be the harder ones. For impurities of all sorts it missed our pass mark in Ge, since it lacked over a fifth of the levels and it often mistook the change from one guest to another: 30 levels were 23% of the gap off on average, and mostly too high. The tests of the method as it's run here weren't blind: the calculation, and our rules for which values count, were refined after results on those cases had been seen, though nothing was fitted to them."}, "values": {"host_band_gap_eV": 0.7, "stable_charges": [0, -1], "transition_levels": [{"charges": "0/-1", "rests_on": "a hydrogen-like model with r²SCAN's band mass", "above_valence_band_eV": 0.0, "below_conduction_band_eV": 0.7, "kind": "shallow acceptor"}]}}}, "formation_energy_from_the_elements_in_mid_gap": {"about": "The guest comes from its element at 0 K, and any atom that it replaces returns to its own, so no compound limits their chemical potentials. The Fermi level is in the middle of HSE06's gap, and each method has its own lowest charge there. The elements have r²SCAN's structures and magnetic orders in each method, but for weak moments and moves worth under 0.05 eV, and any change that r²SCAN found in a larger supercell is added in each. Unless it's noted otherwise, the r²SCAN and rev-vdW-DF2 values are VASP's, shifted by our DFT code's difference from it on single points in r²SCAN. The HSE06 value comes from the same code and supercells as its levels, with no dispersion forces. The rev-vdW-DF2 value comes from single points in VASP on r²SCAN's structures and spins, at each charge within 0.5 eV of the lowest in r²SCAN. HSE06's and rev-vdW-DF2's formation energies haven't been checked against measurements.", "r²SCAN+rVV10": {"program": "VASP, shifted towards our DFT code", "charge": -1, "energy_eV": -2.82}, "HSE06": {"program": "our DFT code", "charge": -1, "energy_eV": -2.76, "by_charge_with_fermi_level_at_valence_band_top_eV": {"−1": -2.33}}, "rev-vdW-DF2": {"program": "VASP, shifted towards our DFT code", "charge": -1, "energy_eV": -2.43}, "agreement": {"on_the_sign": "they agree", "spread_eV": 0.39, "spread_as_percent_of_the_mean_size": 15}}, "explaining_quantities": {"about": "These are for the first supercell, and the charges that came out stable, except those whose energy is only an estimate. Each functional relaxes from the last one's structure, and stops once it's predicted to gain under 8 meV more (16 in r²SCAN, after its first step), so distances may be a few hundredths of an Å off its own minimum, or still the last one's. One k-point can split bonds that should be equal, by as much as 6% for a soft centre in a narrow gap, and so a splitting of that size doesn't show a real distortion. A guest's move off its site may be false too. Orbitals are Kohn–Sham ones at the supercell's one k-point, which misses the band edges, and count from that functional's own valence-band top with no correction for the cell's charge, so they aren't transition levels. The nearest atoms needn't all be bonded.", "host_band_edges_on_r²SCAN+rVV10's_structure_with_the_mean_potentials_aligned": {"r²SCAN+rVV10": {"valence_band_top_eV": 0.0, "conduction_band_bottom_eV": 0.66}, "HSE06": {"valence_band_top_eV": -0.18, "conduction_band_bottom_eV": 0.66}}, "host_static_permittivity_in_r²SCAN_principal_values": [23.5, 102.9, 102.9], "r²SCAN+rVV10": {"moments_and_shares": "within VASP's atomic spheres", "nearest_atoms_of_the_replaced_atom_Å": {"Te": [3.05, 3.08, 3.11, 3.25, 3.27, 3.28]}, "by_charge": {"-1": {"no_atom_moved_in_this_functional": true, "nearest_atoms_Å": {"Te": [3.15, 3.16, 3.16, 3.18, 3.21, 3.23]}, "guest_off_its_site_Å": 0.11, "largest_move_of_a_host_atom_Å": 0.08, "the_cell's_moment_μB": 0, "highest_filled_orbital": {"eV": -0.3, "percent_on_the_guest": 0}, "lowest_empty_orbital": {"eV": 1.19, "percent_on_the_guest": 0}}}}, "HSE06": {"moments_and_shares": "Hirshfeld's and Voronoi's, in our DFT code", "nearest_atoms_of_the_replaced_atom_Å": {"Te": [3.05, 3.07, 3.09, 3.25, 3.27, 3.27]}, "by_charge": {"-1": {"nearest_atoms_Å": {"Te": [3.16, 3.17, 3.17, 3.18, 3.21, 3.22]}, "guest_off_its_site_Å": 0.11, "largest_move_of_a_host_atom_Å": 0.07, "the_cell's_moment_μB": 0, "highest_filled_orbital": {"eV": -0.29, "percent_on_the_guest": 1}, "lowest_empty_orbital": {"eV": 1.48, "percent_on_the_guest": 0}}}}, "DD-RSH-CAM": {"moments_and_shares": "Hirshfeld's and Voronoi's, in our DFT code", "nearest_atoms_of_the_replaced_atom_Å": {"Te": [3.05, 3.08, 3.11, 3.25, 3.27, 3.28]}, "by_charge": {"-1": {"no_atom_moved_in_this_functional": true, "nearest_atoms_Å": {"Te": [3.15, 3.16, 3.16, 3.18, 3.21, 3.23]}, "guest_off_its_site_Å": 0.11, "largest_move_of_a_host_atom_Å": 0.08, "the_cell's_moment_μB": 0, "highest_filled_orbital": {"eV": -0.32, "percent_on_the_guest": 1}, "lowest_empty_orbital": {"eV": 1.29, "percent_on_the_guest": 0}}}}}, "structure": {"host": {"relaxed_in": "r²SCAN+rVV10", "relaxed_by": "our DFT code", "cell": {"a": 4.395, "c": 31.38}, "sites": [["Bi", "6c", 0, 0, 0.3984], ["Te", "3a", 0, 0, 0], ["Te", "6c", 0, 0, 0.2137]], "starting_structure": "a measured one from the Crystallography Open Database"}, "defect_in_r²SCAN+rVV10": {"supercell_vectors_Å": [[-10.987, 3.806, 0.0], [-2.197, 6.344, -10.46], [-2.197, -8.881, -10.46]], "the_16_nearest_atoms_from_the_guest_by_charge_Å": {"-1": [["Te", 2.2, -1.33, 1.82], ["Te", -2.23, -1.34, 1.79], ["Te", -0.01, 2.51, 1.91], ["Te", -0.03, -2.51, -1.95], ["Te", -2.19, 1.28, -1.97], ["Te", 2.21, 1.32, -1.94], ["Bi", 2.15, 3.77, 0.17], ["Bi", -2.17, 3.77, 0.17], ["Bi", -4.36, -0.03, 0.11], ["Bi", 4.37, -0.04, 0.14], ["Bi", 2.2, -3.78, 0.11], ["Bi", -2.21, -3.79, 0.11], ["Bi", -2.18, -1.24, -4.01], ["Bi", 2.21, -1.26, -3.99], ["Bi", 0.01, 2.56, -4.0], ["Te", 0.03, -2.48, 4.68]]}}}, "notes": {"on all the methods": ["Charges from +1 to −1 were calculated, in a supercell of 50 atoms whose images lie 11.6 Å apart. There, at one mean-value k-point, away from Γ, VASP relaxed 24 defect structures with PBEsol, and then, with r²SCAN+rVV10, the best at each charge that the defect held. A relaxation stops, often at its first step in the second functional, once it is predicted to gain under 4 meV more in the first or 8 meV in the second (16 after its first step), and that gain is counted. One that runs out of steps may have up to 50 meV left. The size correction (after Kumagai and Oba) uses a static permittivity of 23 to 103 by axis. Of the structures in PBEsol, 4 began from random distortions, at a charge of −1. Where PBEsol left other forms near the best there, the lowest few were relaxed in r²SCAN+rVV10 too. That stage found no clearly lower state that is counted.", "Only the nearest neighbours are listed, so longer bonds may be left out.", "Every value leaves out spin–orbit coupling, which in r²SCAN+rVV10 narrows the host's gap by 0.60 eV (88%).", "The host was relaxed with its symmetry kept. On a coarser k-mesh that both codes took, VASP's gap with the supercell's PAW files differs from our DFT code's in HSE06 by −0.060 eV (−7.1%), and in DD-RSH-CAM by −0.023 eV (−3.4%). The conduction-band bottom is set by our DFT code's gap, so depths below it from VASP's cells would change by as much against VASP's own.", "DD-RSH-CAM's share of exact exchange comes from the electronic permittivity in r²SCAN, and wasn't made self-consistent. Fitted to the screening in the random-phase approximation on r²SCAN's bands, its inverse range is 1.16 Å⁻¹.", "Spin–orbit coupling closes the host's gap in r²SCAN, or nearly does, and may invert its bands, so that gap's change may understate how far the edges move.", "The search can still miss a lower structure. In 91 settled defects of a random sample, twelve further random starting structures at each charge that they held lowered the least energy at some Fermi level by over 0.1 eV in 11, in r²SCAN's first supercell. The median of those falls was 0.4 eV (17% of the gap), and the largest 1.9 eV. Counting unstable charges too, 27 of 424 states fell by over 0.1 eV. This record's values include no such further random structures.", "To scale any error here, 0.1 eV is 12% of this crystal's gap in HSE06. The tests and other runs of ours that the methods' notes cite mostly used earlier builds of the programs."], "on r²SCAN+rVV10": ["Aligned by the mean electrostatic potential, HSE06's valence-band top lies 0.18 eV below r²SCAN+rVV10's, and its conduction-band bottom level with r²SCAN+rVV10's, whose gap is 0.66 eV with the supercell's settings. Unless it is said below, a deep level stays put while those edges move, so its depth changes by that edge's shift.", "With r²SCAN+rVV10, VASP also relaxed the states that are stable or nearly so in a larger supercell, of 95 atoms whose images lie 15.2 Å apart, and corrected them likewise. That changed their energies by −0.16 eV at −1. In that cell they and the perfect crystal were last relaxed with four k-points in place of one, which by itself changed their energies by up to 0.16 eV. The results include those changes, while the structures are the first cell's. Any other charge takes the change of the nearest one that was repeated. Counting from the valence-band top, the first cell alone gave (0/−1) shallow, under 0.01 eV from the valence-band top by a hydrogen-like model. A still larger cell might move the formation energy by up to as much again, either way.", "The level (0/−1) is shallow: no deeper state of its hole was found by a search that began in PBEsol, and a hydrogen-like model with a calculated band mass of 0.22 free-electron masses binds it by under 0.01 eV. No positive state was found to be stable in the gap (though the crossing (+1/−1) lies only 0.40 eV inside the valence band).", "At a charge of −1, it has 6 Te at 3.15 to 3.23 Å, where Bi had 6 Te at 3.06 to 3.26 Å.", "At a charge of +1 it or the atoms near it can rearrange, but the best such structure that was found misses being stable by 0.80 eV where it comes nearest: it has 6 Te at 3.06 to 3.23 Å, where Bi had 6 Te at 3.06 to 3.26 Å, and lies 0.5 Å off the site, and 2 Te atoms have moved 0.8 Å off their sites, and two Te have formed a bond of 2.85 Å.", "With the Fermi level less than 0.09 eV below the conduction-band bottom its energy is below zero, so it would form until it had pushed the Fermi level back.", "The chemical potentials rest on energies at 0 K in r²SCAN+rVV10, by our DFT code, of the elements, the host and any competing phases, each relaxed within its symmetry and searched for lower magnetic states in small cells. Those phases were picked from lists of known and predicted crystals by earlier calculations and learned potentials' estimates, so one may have been missed. Unmeasured cells that seem to be only the host with a little of the guest weren't counted."], "on HSE06": ["Our DFT code then relaxed the perfect cell and three of the defect's structures in HSE06, on the same lattice but without dispersion forces. The perfect cell's atoms moved by up to 0.03 Å, which gained 0.03 eV, and the defect's structures were given the same moves beforehand. The valence-band top and the gap of 0.86 eV are HSE06's by our DFT code for the crystal's own cell, whose atoms were relaxed likewise, but on a k-mesh and with its symmetry kept. That widened the gap by 0.02 eV.", "At each structure's end our DFT code searched for a lower electronic state, with the net spin free. The atoms were held in that search, so it can miss a state that is lower only once they have moved. For the states that count it found none more than 0.03 eV lower.", "With r²SCAN+rVV10, VASP also relaxed the states that are stable or nearly so in a larger supercell, of 95 atoms whose images lie 15.2 Å apart, and corrected them likewise. That changed their energies by −0.16 eV at −1. In that cell they and the perfect crystal were last relaxed with four k-points in place of one, which by itself changed their energies by up to 0.16 eV. HSE06 wasn't run in that cell, and its energies at those charges are given the same changes. Any other charge takes the change of the nearest one that was repeated.", "As the Fermi level rises through the gap, the defect's charge goes from 0 to −1. (0/−1) is shallow: no deeper state of its hole was found, and a hydrogen-like model with a calculated band mass of 0.22 free-electron masses binds it by under 0.01 eV. No positive state was found to be stable in the gap (though the crossing (+1/−1) lies only 0.31 eV inside the valence band).", "Counting from the valence-band top, the study from r²SCAN+rVV10's energies, in HSE06's gap of 0.84 eV on r²SCAN's structure, has (0/−1) shallow, under 0.01 eV from the valence-band top by a hydrogen-like model.", "At a charge of −1, it has 6 Te at 3.16 to 3.22 Å, where Bi had 6 Te at 3.05 to 3.25 Å.", "At a charge of +1 it can rearrange, but the best such structure that was found misses being stable by 0.61 eV where it comes nearest: it has 6 Te at 3.06 to 3.22 Å, where Bi had 6 Te at 3.05 to 3.25 Å, and lies 0.5 Å off the site, and 2 Te atoms have moved 0.8 Å off their sites, and two Te have formed a bond of 2.80 Å.", "In HSE06 some of the charge is in a band at a charge of 0, so that state is left out.", "The defect's own relaxation in HSE06 gained 0.03 eV at +1 and 0.01 eV at −1.", "These further numbers aren't settled. A state at a charge of 0 isn't counted, since some of the charge is in a band. If it is counted, then by HSE06's own states, at +1, 0 and −1, (0/−1) lies 0.18 eV inside the valence band. The energy of so spread a hole depends on the cell. At its one k-point, the perfect crystal's highest filled level lies 0.29 eV below the valence-band top, and the hole gains up to 0.07 eV by exchange with itself.", "A shallow level's depth isn't the hybrid's own, since the model takes the mass and permittivity that the study in r²SCAN used."], "on DD-RSH-CAM": ["Our DFT code then relaxed the perfect cell and three of the defect's structures in DD-RSH-CAM, on the same lattice but without dispersion forces. The perfect cell's atoms hardly moved. The valence-band top and the gap of 0.70 eV are DD-RSH-CAM's by our DFT code for the crystal's own cell, whose atoms were relaxed likewise, but on a k-mesh and with its symmetry kept. That hardly changed the gap. DD-RSH-CAM's share of exact exchange falls from 100% at short range to 4% at long range, which is the inverse of the crystal's electronic permittivity, and is half way between at 0.4 Å.", "At each structure's end our DFT code searched for a lower electronic state, with the net spin free. The atoms were held in that search, so it can miss a state that is lower only once they have moved. For the states that count it found none more than 0.03 eV lower.", "With r²SCAN+rVV10, VASP also relaxed the states that are stable or nearly so in a larger supercell, of 95 atoms whose images lie 15.2 Å apart, and corrected them likewise. That changed their energies by −0.16 eV at −1. In that cell they and the perfect crystal were last relaxed with four k-points in place of one, which by itself changed their energies by up to 0.16 eV. DD-RSH-CAM wasn't run in that cell, and its energies at those charges are given the same changes. Any other charge takes the change of the nearest one that was repeated.", "As the Fermi level rises through the gap, the defect's charge goes from 0 to −1. (0/−1) is shallow: no deeper state of its hole was found, and a hydrogen-like model with a calculated band mass of 0.22 free-electron masses binds it by under 0.01 eV. No positive state was found to be stable in the gap (though the crossing (+1/−1) lies only 0.45 eV inside the valence band).", "Counting from the valence-band top, the study from r²SCAN+rVV10's energies, in HSE06's gap of 0.8 eV, has (0/−1) shallow, under 0.01 eV from the valence-band top by a hydrogen-like model.", "At a charge of −1, it has 6 Te at 3.15 to 3.23 Å, where Bi had 6 Te at 3.06 to 3.26 Å.", "In DD-RSH-CAM some of the charge is in a band at a charge of 0, so that state is left out.", "The defect's own relaxation in DD-RSH-CAM gained 0.01 eV at +1 and 0.00 eV at −1.", "These further numbers aren't settled. A state at a charge of 0 isn't counted, since some of the charge is in a band. If it is counted, then by DD-RSH-CAM's own states, at +1, 0 and −1, (0/−1) lies 0.22 eV inside the valence band. The energy of so spread a hole depends on the cell. At its one k-point, the perfect crystal's highest filled level lies 0.32 eV below the valence-band top, and the hole gains up to 0.07 eV by exchange with itself.", "A shallow level's depth isn't the hybrid's own, since the model takes the mass and permittivity that the study in r²SCAN used."]}, "run_times": ["HSE06 single point, with a search for lower states, in our DFT code (50 atoms): 195 s on 8 vCPUs (AMD EPYC).", "HSE06 relaxation, with a search for lower states, in our DFT code (50 atoms): 16 s on one H200.", "HSE06 band edges of the host in our DFT code, 2 runs (5 atoms): 8 to 13 s each on 16 vCPUs (AMD EPYC, Intel Xeon).", "HSE06 relaxation of the host's own cell in our DFT code (5 atoms): 56 s on 8 vCPUs (Intel Xeon).", "HSE06 relaxation, with a search for lower states, in our DFT code, 3 runs (50 atoms): 612 to 747 s each on 8 vCPUs (Intel Xeon).", "DD-RSH-CAM single point, with a search for lower states, in our DFT code (50 atoms): 228 s on 8 vCPUs (AMD EPYC).", "DD-RSH-CAM relaxation, with a search for lower states, in our DFT code, 4 runs (50 atoms): 136 to 1,291 s each on 8 vCPUs (AMD EPYC, Intel Xeon).", "DD-RSH-CAM band edges of the host in our DFT code (5 atoms): 8 s on 16 vCPUs (AMD EPYC).", "DD-RSH-CAM relaxation of the host's own cell in our DFT code (5 atoms): 15 s on 8 vCPUs (AMD EPYC).", "HSE06 single point of a reference in our DFT code, 2 runs (1 to 2 atoms): 12 to 16 s each on 8 vCPUs (AMD EPYC).", "r²SCAN+rVV10 single point, with a search for lower states, in our DFT code, 2 runs (50 atoms): 40 to 64 s each on 8 vCPUs (AMD EPYC).", "r²SCAN+rVV10 single point of a reference in our DFT code, 2 runs (1 to 2 atoms): 4 to 6 s each on 8 vCPUs (Intel Xeon)."]}